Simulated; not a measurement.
{"formula": "Ba2EuReO6", "space_group": "Fm-3m", "property": "surface energy and work function", "of": {"face": "(1 0 0)", "terminations": ["O, with 2 Ba at 0.19 Å beneath it as cut", "EuReO4, with O at 1.93 Å beneath it as cut"]}, "method": {"name": "r²SCAN on a slab", "program": "dft", "known_error": "In our r²SCAN tests on four faces of Fe and Ni, work functions were 0.25 to 1.0 eV too low, and Fe's mean surface energy matched measurement; other magnets' are untested."}, "notes": ["The slab was started in the crystal's magnetic order, and no other was tried at the face.", "Its f electrons can settle in other orbitals than the crystal's, which isn't checked directly. In our tests that moved a metal's surface energy by about 0.1 J/m², and made an oxide's far too high.", "The surface stress is rough: in our test on one face of a metal, it went from 0.8 to 1.9 N/m with the mesh and the thickness.", "The moments are sizes, for each element's outermost atoms, however deep those lie. Each is within a sphere whose radius is about 0.4 of its atom's shortest bond, so a change in that bond at the face changes the value by that alone.", "The cut breaks 22.1 Ba–O (3.01 Å), 2.8 Eu–O (2.32 Å) and 2.8 Re–O (1.94 Å) bonds per nm², for the two new faces together.", "The slab's two sides differ, so its energy and stress are their means, and any pair of numbers is in the order of the terminations.", "The slab is bare and stoichiometric. A learned potential (PET-OMat) chose its cut and starting positions, from which r²SCAN relaxed it, with its middle held. A reconstruction may have been missed, and no other thickness was tried.", "The values leave out spin–orbit coupling.", "The remaining notes are on the crystal's structure and ground state.", "r²SCAN puts Eu's filled 4f levels too high, which narrows the gap of a compound of divalent Eu or closes it, and its volume can be 5% too small. It also binds trivalent Eu too weakly, by about 0.6 eV for each Eu atom beyond its usual error, in our test against measurement.", "Without a U, r²SCAN can turn an insulating oxide or halide with moments into a metal.", "The magnetic orders were compared without spin–orbit coupling, which is strong on Re, and can change which is lowest.", "r²SCAN can give a metal moments that are too large, or that the real one lacks, and can choose the wrong order."], "caution": "The crystal's structure or ground state is in some doubt; see the notes after the results.", "structure": {"cell": {"a": 8.503}, "sites": [["Ba", "8c", 0.25, 0.25, 0.25], ["Eu", "4a", 0, 0, 0], ["Re", "4b", 0.5, 0.5, 0.5], ["O", "24e", 0.2724, 0, 0]], "relaxed_in": "r²SCAN", "starting_structure": "a calculated one from the Materials Project", "slab": {"atoms": 30, "thickness_A": 12.8, "surface_cell": {"a": 6.01, "b": 6.01, "gamma": 90.0}}}, "values": {"mean_surface_energy_J_per_m2": 1.01, "work_function_eV": [1.87, 2.6], "mean_tensile_surface_stress_averaged_over_directions_N_per_m": 1.1, "outer_atoms_move_out_from_slab_middle_A": [{"O": -0.06}, {"Eu": 0.1, "Re": -0.21, "O": -0.08}], "moment_within_spheres_of_topmost_atoms_μB": [{"Eu": 6.14, "Re": 0.73}, {"Eu": 6.43, "Re": 0.53}], "their_moment_within_spheres_in_the_crystal_μB": [{"Eu": 6.29, "Re": 0.68}, {"Eu": 6.29, "Re": 0.68}]}, "ground_state": {"method": "r²SCAN", "program": "dft", "energy_above_hull_meV_per_atom": 0, "magnetic_order": "ferromagnetic"}, "notes_on_the_results": {"notes": ["Another cut of this face gives 1.06 J/m².", "The remaining notes are on the crystal's structure and ground state.", "Its Eu has a moment of about 6 μB, which marks it as trivalent, or nearly so. The real trivalent ion has no moment in its ground state, since its orbital moment, which is left out here, cancels its spin. r²SCAN also puts its one empty majority-spin 4f level at or just above the Fermi level, which closes any real gap or makes it far too narrow.", "The Re ions lie on a symmetry axis and, by a rough count from the net moment, may have their d level partly filled. Uniform strains that split it led to no clearly lower state, but no run started from a Jahn–Teller distortion that alternates from ion to ion. So r²SCAN could have missed a gap that needs such a distortion, or an order of the orbitals or charges."]}, "run_times": {"this_property": ["The learned potential PET-OMat, first guess at the structure, which DFT may not use (10 atoms): 10 s on 4 vCPUs (AMD EPYC).", "The learned potential PET-OMat, screening and relaxations of candidate slabs, 3 runs (at most 96 atoms): from 1.9 min (1 face) to 5.0 min (7 faces) on 16 vCPUs, summing to 8.9 min.", "r²SCAN relaxation in a fixed cell, 5 runs (spin-polarised, cell with vacuum): from 84 s (30 atoms, 36 k-points, 7 steps) to 4.8 min (60 atoms, 24 k-points, 8 steps) on 16 vCPUs (Intel Xeon), summing to 14 min.", "r²SCAN single point, 9 runs (spin-polarised): from 61 s (10 atoms, 1,296 k-points) to 4.5 min (20 atoms, 756 k-points) on 16 vCPUs, summing to 20 min.", "r²SCAN single point (10 atoms, 1,134 k-points, spin-polarised): 3.7 min on 4 vCPUs (Intel Xeon).", "Together these used 12 vCPU-hours.", "These runs were for 5 cuts of its faces together."]}}